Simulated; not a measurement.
{"formula": "SrMn2Sb2", "space_group": "P-3m1", "property": "vacancy", "of": {"defect": "Mn vacancy", "charge": 0}, "method": {"name": "r²SCAN+rVV10 supercell, relaxed in a fixed cell", "program": "dft", "known_error": "In 25 pure metals the vacancy's energy was 0.3 eV from the measured one on average and up to 1.1 eV off, and five vacancies other than O's in compounds with a gap were 0.2 to 1.1 eV too low; no alloy or metallic compound was checked, and of magnetic compounds only two oxides, whose O vacancies were 0.3 and 0.9 eV too high."}, "notes": ["It is in an antiferromagnetic supercell of 60 atoms that repeats every 11.9 Å.", "In the compound the chemical potential of Mn is at most its element's, and wherever it is lower, the vacancy costs less by as much.", "This functional tends to spread holes that may really be localised, with a distortion and a deep level, and no starting structure was made to localise a single one.", "Only the neutral defect was calculated, though in a crystal with a gap a charged one may cost less.", "The values leave out spin–orbit coupling.", "The remaining notes are on the crystal's structure and ground state.", "Without a U, the gap in r²SCAN+rVV10 of a compound with moments on an open d shell can be several times too narrow.", "With spin–orbit coupling a gap in r²SCAN+rVV10 is usually too narrow, so it needn't be nearer the real one than the gap without.", "r²SCAN+rVV10 can choose the wrong magnetic order, or give one to a crystal that really has none."], "caution": "Some of these results are doubtful; see the notes after them.", "values": {"formation_energy_with_its_atom_put_in_its_element_eV": 1.32, "the_same_with_no_atom_moved_eV": 1.48, "element_as": "antiferromagnetic δ-Mn (space group Im-3m, lower in r²SCAN+rVV10 than its usual form)", "change_of_net_moment_muB": 5.0}, "structure": {"cell": {"a": 4.563, "c": 7.708}, "sites": [["Sr", "1a", 0, 0, 0], ["Mn", "2d", "1/3", "2/3", 0.3828], ["Sb", "2d", "1/3", "2/3", 0.7342]], "relaxed_in": "r²SCAN+rVV10", "starting_structure": "a calculated one from the Materials Project"}, "ground_state": {"method": "r²SCAN+rVV10", "program": "dft", "energy_above_hull_meV_per_atom": 0, "magnetic_order": "antiferromagnetic"}, "notes_on_the_results": {"notes": ["Relaxing moves the nearest atoms: 4 Sb by 0.02 Å outwards on average; 3 Mn by 0.06 Å inwards.", "The crystal's gap in r²SCAN+rVV10 is 0.38 eV, and the vacancy leaves 2.0 holes in the valence band or near it. Electrons or holes crowd the band of so small a cell, and an estimate of that, 0.27 eV, has been taken off the energy. Even so, the vacancy's energy can lie 0.5 eV from a lone one's.", "A learned potential (PET-OMat) gave DFT its first guess, and found no other low minimum by pushing the atoms around this vacancy. Four further starting structures for DFT had a new bond between two of the vacancy's anions, or one anion moved into the empty site. Those gave no clearly lower form."]}, "run_times": {"this_property": ["The learned potential PET-OMat, relaxations of a supercell with a vacancy (59 atoms, 1 defect position): 35 s on 16 vCPUs (AMD EPYC).", "r²SCAN+rVV10 relaxation in a fixed cell, 6 runs (9 k-points, spin-polarised): from 70 s (59 atoms, 4 steps) to 6.9 min (59 atoms, 8 steps) on 16 vCPUs, summing to 29 min.", "r²SCAN+rVV10 single point, 7 runs (59 atoms, spin-polarised): from 38 s (9 k-points) to 3.3 min (32 k-points) on 16 vCPUs, summing to 9.8 min.", "r²SCAN+rVV10 single point, 2 runs (5 atoms, spin-polarised): 6 s (108 k-points) and 17 s (384 k-points) on 4 vCPUs (Intel Xeon).", "Together these used 11 vCPU-hours.", "Its runs, timed or not, include those on the perfect crystal, but not any shared ones behind its element's energy."]}}